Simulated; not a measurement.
{"formula": "Th2Tl", "space_group": "I4/mcm", "property": "Bader charges", "method": {"name": "r²SCAN, with Bader's analysis of the density", "program": "our DFT code", "known_error": "In our tests on over 100 crystals, our DFT code's and VASP's mean charges of an element differed by 0.01 e in the median, and by about 0.3 e at most, in perchlorates, where our DFT code's match a calculation with all the electrons."}, "notes": ["A Bader charge is not an oxidation state: in a salt it's usually smaller, and in an alloy it also counts how the atoms share the space.", "Our own script averages the atoms' charges, and gives any maximum of the density on a bond between two like atoms of a non-metal or metalloid to those atoms.", "Electrons between the atoms, as in an electride, count as an atom's unless the density has a maximum there.", "The values leave out spin–orbit coupling."], "values": {"mean_charges_e": {"Th": 0.67, "Tl": -1.34}, "mean_basin_volumes_Å3": {"Th": 31.8, "Tl": 30.1}}, "structure": {"cell": {"a": 7.789, "c": 6.18}, "sites": [["Th", "8h", 0.1516, 0.6516, 0], ["Tl", "4a", 0, 0, 0.25]], "relaxed_in": "r²SCAN", "starting_structure": "a calculated one from the Materials Project"}, "ground_state": {"method": "r²SCAN", "program": "our DFT code", "energy_above_hull_meV_per_atom": 3, "magnetic_order": "none"}, "run_times": {"this_property": ["Our DFT code, r²SCAN single point with Bader charges (6 atoms, 8×8×8 k-mesh): 19 s on 4 vCPUs (AMD EPYC)."]}}